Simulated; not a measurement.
{"formula": "BaC2", "space_group": "I4/mmm", "property": "relaxed structure and ground state", "method": {"name": "vdW-DF3-opt2", "program": "VASP 6.6.1", "in_general": "The crystal is relaxed with density functional theory in VASP, a plane-wave PAW code, using vdW-DF3-opt2, a nonlocal van der Waals functional, with spin. DFT starts from a learned potential's guess (PET-MAD or PET-OMat) where that lies near the starting structure, and from the starting structure too where the guess goes far. A few collinear magnetic orders are tried wherever a moment survives, and the relaxation keeps the starting symmetry unless such an order lowers it. All this is at 0 K, for perfectly ordered crystals, without zero-point energy, spin–orbit coupling or a Hubbard U. VASP gives the energies, forces and stresses, and our own optimiser moves the atoms and the cell, with the stress corrected for the finite cutoff."}, "values": {"volume_Å3_per_atom": 22.43, "density_g_per_cm3": 3.98, "formation_energy_eV_per_atom": 0.016, "band_gap_eV": 1.47, "least_direct_gap_eV": 2.2, "magnetic_order": "none"}, "structure": {"cell": {"a": 4.324, "c": 7.196}, "sites": [["Ba", "2a", 0, 0, 0], ["C", "4e", 0, 0, 0.4124]], "relaxed_in": "vdW-DF3-opt2", "starting_structure": "a calculated one from the Materials Project", "before_relaxation": {"space_group": "I4/mmm", "cell": {"a": 4.407, "c": 7.269}, "sites": [["Ba", "2a", 0, 0, 0], ["C", "4e", 0, 0, 0.413]]}}, "notes_on_the_results": {"notes": ["Relaxed BaC₂: space group I4/mmm, 3 atoms in the primitive cell, 22.43 Å³ per atom, 3.98 g/cm³", "Neighbours: Ba has 10 C (2 at 2.97 and 8 at 3.12 Å). C has 1 C at 1.26 Å and 5 Ba (1 at 2.97 and 4 at 3.12 Å).", "Formation energy: 0.016 eV per atom, from bcc Ba (space group Im-3m) and graphite (space group P6_3/mmc).", "Magnetism: no moments survive from a start with parallel spins.", "Band gap (vdW-DF3-opt2): 1.47 eV, indirect, from a point near k = (0.33, 0, 0.58) to the zone-boundary point k = (0.5, 0.5, 0). The least direct gap is 2.20 eV, at a point near k = (0.5, 0.5, 0.08). Here k is in the reciprocal axes of the conventional cell."]}, "run_times": {"this_calculation": ["VASP, vdW-DF3-opt2 single point, 2 runs (3 atoms): 28 s (75 k-points, spin-polarised, light settings) and 2.9 min (7×7×7 k-mesh) on 16 vCPUs (AMD EPYC).", "The learned potential PET-OMat, finite-difference Hessian to precondition DFT's relaxation (3 atoms): 13 s on 4 vCPUs (AMD EPYC).", "VASP, vdW-DF3-opt2 relaxation (3 atoms, 75 k-points, 3 steps): 36 s on 16 vCPUs (Intel Xeon).", "VASP, vdW-DF3-opt2 single point with band energies (3 atoms, 128 k-points, bands at 136 k-points): 30 s on 16 vCPUs (Intel Xeon).", "Together these used 72 vCPU-minutes."]}}